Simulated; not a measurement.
{"formula": "Na4SnGe2S6", "space_group": "C2", "property": "refractive index and optical absorption", "method": {"name": "r²SCAN by independent particles, moved to HSE06's gap, without excitons, local fields, phonons or spin–orbit coupling", "program": "dft", "known_error": "In our tests on 54 crystals with direct gaps over 1.2 eV, it missed the refractive index measured below the gap by 3% on average, while Abbe numbers were about a quarter too high, and absorption near the edge was often only half the measured."}, "notes": ["The onsets share the error of HSE06's gap. In our tests on 150 semiconductors to which it gave 1 to 4 eV, HSE06 missed the measured gap by 0.3 eV on average, and was up to about 1 eV too narrow in ionic ones.", "Coordinates of k are in the reciprocal axes of the conventional cell.", "The remaining notes are on the crystal's structure and ground state.", "The gap in r²SCAN is typically 20 to 30% too narrow, by our tests."], "structure": {"cell": {"a": 6.89, "b": 11.91, "c": 7.661, "beta": 106.12}, "sites": [["Na", "2a", 0, 0, 0], ["Na", "2a", 0, 0.3314, 0], ["Na", "2b", 0, 0.1515, 0.5], ["Na", "2b", 0, 0.494, 0.5], ["Sn", "2a", 0, 0.6525, 0], ["Ge", "4c", 0.0619, 0.822, 0.6624], ["S", "4c", 0.2102, 0.8136, 0.2305], ["S", "4c", 0.2373, 0.9775, 0.7451], ["S", "4c", 0.2499, 0.6696, 0.755]], "relaxed_in": "r²SCAN", "starting_structure": "a calculated one from the Materials Project"}, "values": {"refractive_index_at_long_wavelengths": 2.34, "electronic_permittivity": 5.49, "refractive_index_at_589_nm": 2.54, "refractive_index_at_589_nm_by_polarisation": {"at 22° from a": 2.42, "along b": 2.57, "at 39° from c": 2.63}, "birefringence_at_long_wavelengths": 0.095, "birefringence_at_589_nm": 0.206, "abbe_number": 6.8, "onset_of_direct_absorption_at_1_per_μm_eV": 2.79, "onset_above_band_gap_eV": 0.13, "onset_of_direct_absorption_at_10_per_μm_eV": 2.94, "direct_absorption_at_589_nm_per_μm": 0, "efficiency_of_an_ideal_solar_cell_0.5_μm_thick_by_direct_absorption_percent": 6.7}, "ground_state": {"method": "r²SCAN", "program": "dft", "energy_above_hull_meV_per_atom": 8, "magnetic_order": "none"}, "notes_on_the_results": {"notes": ["Every transition is moved up by 0.51 eV, which makes the least direct gap 2.79 eV, as in HSE06. The band gap in HSE06 is 2.66 eV, and without phonons nothing is absorbed between the two.", "The transition across r²SCAN's least direct gap, at a point near k = (0.33, 1, −0.33), is allowed: its Kane energy 2|p|²/m is 1.35 eV, as a mean over polarisations.", "Some polarisation reaches 1 per μm at 2.79 eV, and at 3.00 eV all of them do, a spread of 0.21 eV. The first polarisation lies at 29° from c and the last at 25° from a, 79° apart.", "Up to 10 eV, the mean ε₂, smoothed by 0.1 eV, has peaks of 4.3 at 3.1 eV, 4.6 at 4.0 eV, 7.5 at 5.3 eV and 6.9 at 6.4 eV.", "Sunlight (AM1.5G) offers 4.4 mA/cm² above the band gap of 2.66 eV, of which a film 500 nm thick on a mirror, with no reflection at its front, absorbs 3.1 by direct transitions. With only the radiative loss of a perfect absorber with that gap, a film's efficiency would be 6.7%."]}, "run_times": {"this_property": ["HSE06 single point with band energies (13 atoms, 30 k-points, bands at 8 k-points): 31 s on 16 vCPUs (Intel Xeon).", "r²SCAN single point with independent-particle optics (13 atoms, 63 k-points, 114 bands, k·p interpolation between the k-points): 1.7 min on 4 vCPUs (Intel Xeon).", "r²SCAN single point with independent-particle optics (13 atoms, 63 k-points, 1 k-point for the optics, 23 empty bands): 32 s on 4 vCPUs (Intel Xeon).", "Together these used 17 vCPU-minutes."]}}